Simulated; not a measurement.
{"formula": "BaV3O8", "space_group": "P2_1/m", "property": "altermagnetism and spin splitting", "method": {"name": "r²SCAN+U (U = 1 eV on V)", "program": "dft", "known_error": "Its classing of a given order agreed with a second analysis for all 137 antiferromagnets in our tests, so it is as sure as the calculated order and structure."}, "notes": ["In the calculated order, spins are parallel out to 5.48 Å, and opposed in all of the V3–V3 pairs at 5.52 Å and in none at 5.54 Å. An element's sites are numbered as they come in the structure. The real crystal's pattern can be another.", "The remaining notes are on the crystal's structure and ground state.", "r²SCAN+U can choose the wrong magnetic order, or give one to a crystal that really has none.", "A U can give moments to a compound with one d electron that really has none, as it does the metal SrVO₃, and VO₂, whose ions really pair."], "structure": {"cell": {"a": 7.436, "b": 5.542, "c": 8.218, "beta": 107.2}, "sites": [["Ba", "2e", 0.2142, 0.25, 0.4021], ["V", "2e", 0.0715, 0.25, 0.8644], ["V", "2e", 0.5844, 0.25, 0.8175], ["V", "2e", 0.7055, 0.25, 0.2808], ["O", "2e", 0.1687, 0.25, 0.0697], ["O", "2e", 0.5668, 0.25, 0.0115], ["O", "2e", 0.819, 0.25, 0.813], ["O", "2e", 0.8271, 0.25, 0.4834], ["O", "4f", 0.1335, 0.5022, 0.7742], ["O", "4f", 0.4765, 0.003, 0.6995]], "relaxed_in": "r²SCAN+U (U = 1 eV on V)", "starting_structure": "a calculated one from the Materials Project"}, "values": {"is_altermagnet": false, "largest_spin_moment_within_a_sphere_μB": 0.68}, "ground_state": {"method": "r²SCAN+U", "program": "dft", "energy_above_hull_meV_per_atom": 0, "magnetic_order": "antiferromagnetic"}, "notes_on_the_results": {"notes": ["It isn't an altermagnet, since a translation takes one spin's atoms to the other's, which makes the two spins' bands the same at every k-point. None of the orders that were searched is one."]}}